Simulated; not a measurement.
{"reaction": "InF3(C2H4) → InF3 + C2H4", "what": "Loss of C2H4 from (ethylene)trifluoroindium as a neutral molecule, in the gas", "ligands": {"C2H4": "ethylene"}, "about": "Each species is calculated as one uncharged molecule in vacuum, in its lowest form found, whatever its form in a real solid, liquid or vapour. Molecules are chosen to fill series, and some have never been made.", "series": ["Loss of C2H4 from MF3(C2H4) as a neutral molecule, in the gas", "Loss of L from InF3L as a neutral molecule, in the gas", "Loss of C2H4 from In(C2H4)Z3 as a neutral molecule, in the gas"], "method": {"program": "The DFT code, in Gaussian basis sets, with all electrons and scalar relativity (X2C).", "structures": "Shapes, conformers and spins were searched with the learned potential OrbMol-v2. The lowest few of each spin were then relaxed in PBE0-D3(BJ), which also gave the harmonic vibrations. That used x2c-TZVPPall on C and H, and the energies' basis on other atoms.", "energies": "Single points on those structures, each with a search for lower electronic states, in x2c-TZVPPall (quadruple zeta from K on) with added diffuse functions, and with no counterpoise correction. Open shells are unrestricted, and so is a singlet where that lowers it. Each species has the spin that is lowest in ωB97M-V, which is the main method. ωB97M(2) is a double hybrid.", "CCSD(T)": "On restricted Hartree–Fock orbitals, in x2c-TZVPPall, plus MP2's change on going to x2c-QZVPPall with added diffuse functions. Hf to Hg instead have cc-pwCVTZ-PP and cc-pwCVQZ-PP, with core potentials. The valence is correlated, with any shells just under it, and the rest is frozen. It isn't extrapolated to a complete basis.", "thermal_terms": "An ideal gas at 1 bar, of rigid rotors with PBE0-D3(BJ)'s unscaled harmonic vibrations. The entropy of modes under about 100 cm⁻¹ is damped by Grimme's formula. Only one conformer counts, so entropies and free energies of floppy molecules are rough. All the methods share these terms, and the spin–orbit shift.", "charges_and_bond_orders": "Intrinsic charges and spin populations come from the DFT code's own form of intrinsic atomic orbitals, and bond orders are Wiberg–Mayer indices in similar orbitals.", "spin_orbit_coupling": "Its shift is that of self-consistent two-component PBE0, in a triple-zeta basis with spin–orbit core potentials on heavy atoms. A light degenerate radical has its first-order lowering instead, and a free F, Cl or Br atom has its hydride's shift plus that lowering (an atom's from the DFT code's built-in PBE atom)."}, "check_against_measurements": "On 25 measured binding enthalpies of neutral ligands (mostly CO on transition metals, and amines and ethers on group 13), ωB97M-V is off by a mean of 13 kJ/mol (12%), and misses the marks that were set beforehand. Its changes between like molecules are 52% off, and 23 of the 27 clear ones have the right sign. The other methods' mean errors are PBE0-D3(BJ) 14% (a miss), r²SCAN-D4 17% (a miss), ωB97M(2) 27% (a miss), CCSD(T) 9.9% on 18. CCSD(T)'s leaves out 2 cases with a free Cu atom or opposed spins, withheld by a rule made after this check showed that such values can be far off.", "check_of_the_search": "Of 139 random reactions that were searched again, with 2.5 times the effort and other random starts, 0 of 263 species and 2 of 32 saddles came out over 4 kJ/mol lower. The largest fall in a barrier was 41 kJ/mol (13%). The reaction enthalpies moved by a mean of 0.1 kJ/mol (0.04%). That leaves out 1 whose repeat hadn't ended.", "products_less_reactants": {"enthalpy_at_298_K_kJ_per_mol": {"ωB97M-V": 72.5, "PBE0-D3(BJ)": 71.0, "r²SCAN-D4": 75.0, "ωB97M(2)": 72.7, "CCSD(T)": 71.2}, "agreement": "The 5 values agree on its sign. They span 4 kJ/mol, or 6% of ωB97M-V's.", "its_parts_kJ_per_mol": {"ωB97M-V electronic energy": 78.5, "spin–orbit shift": 0.0, "PBE0-D3(BJ) zero-point energy": -5.2, "heating to 298 K": -0.9}, "PBE0-D3(BJ)_entropy_at_298_K_J_per_mol_K": 110, "ωB97M-V_Gibbs_energy_at_1_bar_kJ_per_mol": {"298 K": 40, "500 K": 15, "700 K": -8}, "D3(BJ)_dispersion's_part_of_PBE0's_value_kJ_per_mol": 7.9}, "the_broken_bond_in_PBE0-D3(BJ)": {"ligand": "C2H4", "binds": "by 2 of its 2 possible donor atoms", "distances_Å": {"In–C": [2.644, 2.646]}, "sum_of_those_bonds'_orders": 0.31, "ligand's_intrinsic_charge_e": 0.19, "ligand's_Bader_charge_e": 0.16, "electronic_energy_to_part_the_unrelaxed_fragments_kJ_per_mol": 89, "their_relaxation_afterwards_kJ_per_mol": {"the rest": -10, "the ligand": -1}}, "ceilings_on_the_rate": {"method": "A rough ceiling, as no path was searched: the equilibrium constant, times the rate at which the two products would rejoin if every collision of hard spheres 5 Å across did so, and at most kT/h. A barrier to rejoining, a change of spin or the need to line up makes the real rate lower, perhaps by powers of ten. It's the forward rate alone, in the high-pressure limit, so a small molecule at a reactor's pressure can be far slower, and a surface far faster. The rates aren't checked against measurements, and an error of 10 kJ/mol changes one 8-fold at 300 °C. The methods share their entropies, whose error can be tenfold too, and isn't in the spread.", "200 °C": {"log10_of_the_rate_per_s": {"ωB97M-V": 7.8, "PBE0-D3(BJ)": 8.0, "r²SCAN-D4": 7.6, "ωB97M(2)": 7.8, "CCSD(T)": 8.0}, "spread_across_methods_in_powers_of_ten": 0.4, "in_ωB97M-V": {"set_by": "the products' parting", "ΔH_kJ_per_mol": 70, "log10_of_the_prefactor_of_exp(−ΔH/RT)_per_s": 15.6}}, "300 °C": {"log10_of_the_rate_per_s": {"ωB97M-V": 9.2, "PBE0-D3(BJ)": 9.4, "r²SCAN-D4": 9.0, "ωB97M(2)": 9.2, "CCSD(T)": 9.4}, "spread_across_methods_in_powers_of_ten": 0.4, "in_ωB97M-V": {"set_by": "the products' parting", "ΔH_kJ_per_mol": 68, "log10_of_the_prefactor_of_exp(−ΔH/RT)_per_s": 15.5}}, "400 °C": {"log10_of_the_rate_per_s": {"ωB97M-V": 10.2, "PBE0-D3(BJ)": 10.3, "r²SCAN-D4": 10.0, "ωB97M(2)": 10.2, "CCSD(T)": 10.3}, "spread_across_methods_in_powers_of_ten": 0.3, "in_ωB97M-V": {"set_by": "the products' parting", "ΔH_kJ_per_mol": 67, "log10_of_the_prefactor_of_exp(−ΔH/RT)_per_s": 15.4}}}, "species": [{"species": "InF3(C2H4)", "name": "(ethylene)trifluoroindium", "formula": "C2H4F3In", "spin": "singlet", "starts_relaxed": {"by the learned potential": 40, "by DFT, until clearly higher": 1}, "in_PBE0-D3(BJ)": {"bonds_to_the_centre": [{"ligand": "F", "count": 3, "distances_Å": {"In–F": 1.941}, "bond_order": 0.62, "relaxed_force_constant_N_per_m": 333, "ligand's_intrinsic_charge_e": -0.61}, {"ligand": "C2H4", "count": 1, "binds": "by 2 of its 2 possible donor atoms", "distances_Å": {"In–C": [2.644, 2.646]}, "sum_of_those_bonds'_orders": 0.31, "ligand's_intrinsic_charge_e": 0.19}], "angles_degrees": {"C2H4–In–F": [94, 99, 100], "F–In–F": [118, 119]}, "centre's_charge_e": {"intrinsic": 1.63, "Bader": 2.01}, "dipole_moment_D": 4.59, "highest_filled_level_eV": -9.97, "orbital_gap_eV": 7.72, "zero_point_energy_kJ_per_mol": 152.9, "entropy_at_298_K_J_per_mol_K": 417, "strongest_harmonic_infrared_bands_[cm⁻¹,km/mol]": [[125, 47], [148, 90], [606, 193], [1059, 127], [1472, 18]], "atoms_Å": "In 0.000 0.000 0.000; F -1.331 -0.158 -1.403; F -0.609 0.121 1.838; F 1.725 0.776 -0.431; C 0.263 -2.593 0.456; C 1.055 -2.350 -0.596; H -0.783 -2.851 0.325; H 0.641 -2.574 1.472; H 0.671 -2.400 -1.610; H 2.108 -2.121 -0.475"}}, {"species": "InF3", "name": "indium trifluoride", "formula": "F3In", "spin": "singlet", "starts_relaxed": {"by the learned potential": 16, "by DFT, until clearly higher": 3}, "in_PBE0-D3(BJ)": {"bonds_to_the_centre": [{"ligand": "F", "count": 3, "distances_Å": {"In–F": 1.919}, "bond_order": 0.68, "relaxed_force_constant_N_per_m": 374, "ligand's_intrinsic_charge_e": -0.58}], "angles_degrees": {"F–In–F": [120]}, "centre's_charge_e": {"intrinsic": 1.74, "Bader": 2.08}, "dipole_moment_D": 0.02, "highest_filled_level_eV": -11.18, "orbital_gap_eV": 7.74, "zero_point_energy_kJ_per_mol": 13.5, "entropy_at_298_K_J_per_mol_K": 309, "strongest_harmonic_infrared_bands_[cm⁻¹,km/mol]": [[123, 62], [143, 54], [636, 203]], "atoms_Å": "In 0.000 0.000 0.000; F 0.510 -1.172 -1.431; F -0.026 1.899 -0.272; F -0.483 -0.725 1.710"}}, {"species": "C2H4", "name": "ethylene", "formula": "C2H4", "smiles": "C=C", "spin": "singlet"}], "run_times": ["search over shapes, conformers and spins, with the learned potential OrbMol-v2, 3 runs (4 to 10 atoms): 14 to 52 s each on 4 vCPUs (AMD EPYC).", "PBE0-D3(BJ) relaxations and vibrations, in the DFT code, 3 runs (4 to 10 atoms): 10 to 267 s each on 4 vCPUs (AMD EPYC).", "single points in four functionals, with PBE0's charges and bond orders, in the DFT code, 3 runs (4 to 10 atoms): 17 to 123 s each on 4 vCPUs (AMD EPYC).", "PBE0 single points without and with spin–orbit coupling, in the DFT code, 3 runs (4 to 10 atoms): 3 to 14 s each on 4 vCPUs (AMD EPYC).", "CCSD(T) in a triple-zeta basis, and MP2 in a quadruple-zeta one, in the DFT code (10 atoms): 70 s on 16 vCPUs (AMD EPYC).", "CCSD(T) in a triple-zeta basis, and MP2 in a quadruple-zeta one, in the DFT code (4 atoms): 13 s on 8 vCPUs (AMD EPYC).", "CCSD(T) in a triple-zeta basis, and MP2 in a quadruple-zeta one, in the DFT code (6 atoms): 5 s on 4 vCPUs (AMD EPYC).", "PBE0-D3(BJ) single points of the two unrelaxed fragments, in the DFT code (4 atoms): 9 s on 4 vCPUs (AMD EPYC)."]}